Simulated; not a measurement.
{"material": "amorphous SiO₂/largely crystalline HfO₂ with an oxide layer of Hg, at 10.9×10¹⁴ cations/cm²", "family": "thinner and thicker dipole layers between amorphous silica and largely crystalline hafnia", "design": {"dopant": "Hg", "codopant": null, "share": 50, "cations": 12}, "added_cations_1e14_per_cm2": {"Hg": 10.88}, "method": "Learned potentials made this structure. NEP89 quenched the two films, and PET-MAD relaxed them, and then, with every mass set to 25 u, melted the middle of the stack at 5000 K, held it at 3200 K for 4.5 ps, cooled it to 1400 K in 9 ps and then to 100 K, and relaxed it. r²SCAN at 500 eV (PAW, Γ point, dipole correction) then relaxed it for up to 12 steps, towards 0.12 eV/Å. Atoms tagged 0 stayed where the potentials put them, and those tagged 2 moved as one body. The undoped stacks' and crystalline oxides' values were calculated beforehand in the DFT code, with the same PAW files. A threshold shift is the vacuum step of a blank, which is the same stack with a layer of HfO₂, less this stack's. The blank's layer has as many cations as this one. What HSE06 adds to the blank is taken from a blank with eight. No cell was tested for whether bonds still join the silica to the hafnia.", "check_against_measurements": "At this dose the method failed its check. With La, Al and Y, mean shifts from the blank were 0.37 V off, where predicting no shift gives 0.29, though the three came out in the measured order. From the stack with no layer, which wasn't the check's zero, they were 0.20 V off. The measured values were interpolated or scaled from other doses, and the other elements and quantities are unchecked at this one. No measured shift was compared for Hg.", "limits": "There is no silicon channel, gate metal or fixed charge, and the layer was put at the interface by hand. The potentials have no explicit long-range electrostatics. PET-MAD's energies favour large dipoles more than r²SCAN's do, so it probably exaggerates differences between layers. The slab's free faces can set its gap. The melt's height is fixed by an assumed volume for each oxide, which the added thickness mostly repeats.", "note": "This is one small glass. Its step scatters from glass to glass by 0.6 to 1.2 V, depending on the layer, so only the mean of many is a prediction. A state's shares are as the DFT code divides it among the atoms, and another division would give other shares.", "zero_of_the_shifts": "The blank only adds HfO₂ to HfO₂, which should shift nothing, yet its vacuum step lies 0.41 ± 0.05 V from that of the stack with no layer, for an unknown cause. So the zero of these shifts is unsure by about that much, and those from the blank were mostly more negative than the measured ones.", "r2SCAN": {"vacuum_step_hafnia_less_silica_eV": -1.147, "slab_gap_eV": 0.948, "highest_filled_state_shares": {"O": 0.85, "Si": 0.0, "Hf": 0.01, "Hg": 0.13}, "lowest_empty_state_shares": {"O": 0.52, "Si": 0.02, "Hf": 0.03, "Hg": 0.43}, "threshold_shift_V": 1.054, "largest_force_left_eV_per_angstrom": 0.076, "dopants": {"Hg": {"effective_coordination_number": 2.57, "oxygen_bond_angstrom": 2.15, "share_of_its_oxygens_on_Si": 0.42, "share_of_its_oxygens_on_Hf": 0.5}}, "Si_O_Si_bridges": 43, "oxygens_on_one_Si": 10, "O_O_bonds": 1}, "HSE06_on_that_structure": {"vacuum_step_hafnia_less_silica_eV": -1.242, "slab_gap_eV": 1.813}, "structure_from_the_learned_potentials": {"cell_angstrom": [10.5, 10.5, 30.0], "elements": "O O O O Si O O Si O O O Si O O Si O O Si O O O O O O O O O O Si O Si O Si O O Si O Si O O O O Si O Si O O Si O O Si Si Si O O Si O O O O O Si Si O Si Si O Si Si Si O O O O O O O O O O O Hf Hf O Hf Hf O O O O O O O O O O O O O Hf O Hf O Hf O O O Hf O O O O Hf O O O O O Hf O Hf O Hf Hf Hf Hf Hf Hf Hf Hf O O O Hf Hf O O Hf O O O Hf O Hf Hg Hg O Hg Hg Hg Hg O O O O O Hg Hg Hg O O O Hg O Hg O Hg O", "tags": "101111010100111100110011010010011000100010010101010101110000000101001001112111112221212111222121222222121211122211112212112111112122122222221112111111111111111111111111", "positions_angstrom": [[0.859, 1.974, 9.668], [8.316, 8.392, 5.285], [4.227, 3.325, 11.427], [2.2, 0.252, 12.222], [2.058, 10.433, 13.853], [3.255, 9.514, 14.453], [6.318, 6.711, 5.106], [6.649, 3.279, 13.54], [1.421, 1.264, 5.36], [6.583, 0.576, 10.193], [6.534, 1.057, 5.785], [5.37, 5.598, 5.798], [4.005, 0.289, 10.242], [4.126, 4.821, 9.216], [8.583, 7.434, 10.685], [8.996, 1.394, 10.922], [9.181, 1.003, 5.426], [1.27, 0.757, 8.657], [7.64, 10.307, 12.538], [0.272, 3.114, 11.951], [0.269, 9.429, 5.561], [5.67, 9.144, 5.593], [7.371, 6.749, 11.444], [3.48, 7.269, 9.268], [2.613, 5.385, 7.401], [6.336, 4.492, 10.441], [7.86, 4.992, 7.962], [8.038, 2.604, 7.143], [4.956, 3.721, 10.033], [3.978, 0.631, 5.561], [2.709, 4.539, 6.017], [9.304, 6.29, 9.775], [3.539, 7.04, 10.907], [3.137, 3.019, 6.314], [5.168, 0.045, 7.858], [8.206, 8.943, 8.185], [1.572, 10.024, 9.699], [0.126, 0.5, 5.944], [1.202, 4.577, 5.425], [2.591, 0.856, 7.73], [7.965, 3.09, 14.49], [9.595, 8.329, 7.607], [6.825, 8.054, 5.868], [4.913, 6.488, 11.488], [2.78, 1.459, 6.229], [5.147, 2.416, 9.079], [8.992, 4.563, 5.623], [6.268, 5.61, 11.625], [10.44, 6.802, 5.632], [6.816, 2.302, 12.23], [10.389, 5.257, 6.105], [2.738, 10.023, 10.87], [3.793, 6.082, 8.242], [9.592, 7.96, 11.84], [9.373, 3.678, 9.748], [7.485, 1.021, 11.486], [3.939, 5.173, 5.129], [8.042, 10.459, 7.62], [7.034, 8.044, 7.496], [0.086, 0.824, 7.556], [4.993, 6.322, 7.199], [9.786, 8.22, 5.991], [7.77, 4.099, 6.613], [8.166, 8.715, 9.77], [9.235, 4.966, 8.832], [5.235, 0.809, 9.319], [6.305, 4.276, 5.954], [5.329, 0.082, 6.235], [10.103, 2.518, 10.588], [7.97, 1.132, 6.508], [10.423, 5.112, 7.74], [3.136, 8.539, 11.385], [0.699, 9.581, 14.177], [10.026, 3.627, 21.023], [5.837, 7.02, 24.84], [9.954, 6.983, 21.226], [4.8, 3.45, 21.196], [4.716, 0.08, 21.267], [2.46, 10.113, 17.804], [7.081, 10.379, 20.416], [8.6, 1.769, 23.077], [1.88, 8.766, 24.466], [4.466, 0.017, 23.367], [2.275, 1.794, 19.364], [9.713, 3.519, 23.366], [3.448, 3.484, 19.522], [5.878, 5.263, 22.884], [10.29, 5.524, 19.037], [2.444, 5.992, 11.517], [10.132, 8.597, 19.088], [8.279, 7.015, 24.892], [3.027, 0.016, 24.89], [3.35, 5.267, 23.078], [4.862, 5.132, 19.306], [0.586, 7.018, 24.838], [7.848, 8.012, 17.922], [5.837, 3.516, 24.841], [0.629, 8.765, 22.881], [3.027, 3.516, 24.894], [1.879, 5.266, 24.466], [8.278, 0.016, 24.89], [7.132, 8.765, 24.467], [7.428, 2.059, 18.716], [1.88, 1.764, 24.466], [1.992, 10.295, 20.789], [0.628, 5.267, 22.88], [10.026, 0.021, 21.302], [0.633, 8.804, 20.828], [4.749, 6.935, 21.218], [3.35, 1.768, 23.077], [8.602, 8.766, 23.077], [8.599, 5.268, 23.076], [6.278, 5.152, 20.736], [7.227, 7.187, 20.675], [4.944, 7.096, 14.268], [4.766, 1.749, 19.19], [8.278, 3.518, 24.893], [5.878, 1.758, 22.884], [3.677, 6.813, 19.418], [0.627, 1.758, 22.882], [1.121, 4.731, 17.287], [9.98, 3.662, 17.391], [7.13, 1.765, 24.468], [5.948, 8.782, 20.843], [3.488, 0.134, 19.533], [0.908, 5.34, 20.739], [0.798, 1.742, 20.762], [8.774, 6.953, 19.355], [4.464, 3.518, 23.37], [6.194, 1.771, 20.66], [3.027, 7.016, 24.891], [5.878, 8.764, 22.884], [2.043, 3.625, 20.992], [9.716, 0.017, 23.365], [7.13, 5.266, 24.468], [3.35, 8.766, 23.077], [0.587, 3.518, 24.836], [4.465, 7.018, 23.367], [5.837, 0.018, 24.84], [0.586, 0.017, 24.838], [10.046, 1.721, 19.247], [8.909, 3.469, 19.171], [7.351, 3.403, 20.88], [9.716, 7.017, 23.365], [9.432, 10.013, 13.347], [9.946, 3.55, 14.567], [1.992, 7.253, 20.535], [5.982, 7.482, 17.358], [4.952, 10.295, 15.413], [1.587, 8.444, 17.098], [6.43, 1.165, 17.034], [2.746, 3.482, 17.44], [1.184, 6.59, 16.337], [4.508, 8.796, 19.395], [1.37, 4.139, 15.2], [6.492, 4.828, 13.018], [2.273, 3.247, 11.694], [2.085, 1.505, 16.707], [8.784, 10.402, 18.968], [3.962, 7.041, 17.426], [2.282, 5.254, 19.071], [2.001, 1.418, 14.539], [3.047, 6.764, 15.129], [5.328, 2.898, 14.45], [3.381, 3.542, 14.629], [5.686, 7.923, 14.997], [0.75, 6.927, 11.806], [7.702, 5.199, 19.156]]}, "structure_after_r2SCAN": {"cell_angstrom": [10.5, 10.5, 30.0], "elements": "O O O O Si O O Si O O O Si O O Si O O Si O O O O O O O O O O Si O Si O Si O O Si O Si O O O O Si O Si O O Si O O Si Si Si O O Si O O O O O Si Si O Si Si O Si Si Si O O O O O O O O O O O Hf Hf O Hf Hf O O O O O O O O O O O O O Hf O Hf O Hf O O O Hf O O O O Hf O O O O O Hf O Hf O Hf Hf Hf Hf Hf Hf Hf Hf O O O Hf Hf O O Hf O O O Hf O Hf Hg Hg O Hg Hg Hg Hg O O O O O Hg Hg Hg O O O Hg O Hg O Hg O", "tags": "101111010100111100110011010010011000100010010101010101110000000101001001112111112221212111222121222222121211122211112212112111112122122222221112111111111111111111111111", "positions_angstrom": [[0.908, 2.006, 9.63], [8.316, 8.392, 5.285], [4.251, 3.314, 11.396], [2.176, 0.368, 12.122], [2.05, 10.586, 13.76], [3.37, 9.856, 14.322], [6.318, 6.711, 5.106], [6.793, 3.308, 13.412], [1.421, 1.264, 5.36], [6.601, 0.562, 10.164], [6.534, 1.057, 5.785], [5.37, 5.598, 5.798], [4.014, 0.279, 10.217], [4.109, 4.813, 9.203], [8.57, 7.446, 10.679], [9.072, 1.327, 10.81], [9.181, 1.003, 5.426], [1.27, 0.757, 8.657], [7.68, 10.377, 12.517], [0.275, 3.145, 11.875], [0.269, 9.429, 5.561], [5.67, 9.144, 5.593], [7.26, 6.839, 11.312], [3.479, 7.285, 9.247], [2.613, 5.385, 7.401], [6.331, 4.53, 10.39], [7.86, 4.992, 7.962], [8.038, 2.604, 7.143], [4.967, 3.726, 10.005], [3.978, 0.631, 5.561], [2.709, 4.539, 6.017], [9.301, 6.278, 9.8], [3.484, 7.05, 10.882], [3.137, 3.019, 6.314], [5.168, 0.045, 7.858], [8.206, 8.943, 8.185], [1.559, 10.012, 9.677], [0.126, 0.5, 5.944], [1.202, 4.577, 5.425], [2.591, 0.856, 7.73], [8.099, 3.113, 14.372], [9.595, 8.329, 7.607], [6.825, 8.054, 5.868], [4.82, 6.418, 11.477], [2.78, 1.459, 6.229], [5.165, 2.417, 9.06], [8.992, 4.563, 5.623], [6.242, 5.648, 11.575], [10.44, 6.802, 5.632], [6.976, 2.388, 12.068], [10.389, 5.257, 6.105], [2.73, 10.042, 10.842], [3.793, 6.082, 8.242], [9.514, 7.918, 11.911], [9.356, 3.652, 9.707], [7.56, 1.031, 11.401], [3.939, 5.173, 5.129], [8.042, 10.459, 7.62], [7.034, 8.044, 7.496], [0.086, 0.824, 7.556], [4.993, 6.322, 7.199], [9.786, 8.22, 5.991], [7.77, 4.099, 6.613], [8.228, 8.75, 9.77], [9.235, 4.966, 8.832], [5.246, 0.811, 9.309], [6.305, 4.276, 5.954], [5.329, 0.082, 6.235], [10.127, 2.511, 10.528], [7.97, 1.132, 6.508], [10.423, 5.112, 7.74], [3.091, 8.551, 11.382], [0.788, 9.571, 14.03], [10.649, 3.932, 20.315], [6.498, 7.379, 24.145], [10.611, 7.345, 20.545], [5.413, 3.826, 20.504], [5.372, 0.443, 20.584], [2.972, 10.301, 17.357], [7.75, 10.792, 19.754], [9.26, 2.128, 22.383], [2.54, 9.125, 23.771], [5.127, 0.376, 22.672], [2.783, 2.132, 18.567], [10.374, 3.878, 22.672], [4.047, 3.858, 18.778], [6.538, 5.623, 22.189], [10.933, 5.913, 18.362], [2.369, 5.997, 11.43], [10.831, 8.903, 18.436], [8.94, 7.374, 24.197], [3.688, 0.376, 24.196], [4.011, 5.626, 22.384], [5.483, 5.481, 18.605], [1.247, 7.378, 24.143], [8.444, 8.611, 17.472], [6.498, 3.875, 24.147], [1.29, 9.124, 22.186], [3.688, 3.875, 24.199], [2.54, 5.625, 23.771], [8.939, 0.375, 24.195], [7.792, 9.125, 23.772], [7.916, 2.528, 18.083], [2.54, 2.124, 23.771], [2.65, 10.732, 20.191], [1.288, 5.626, 22.185], [10.664, 0.374, 20.599], [1.336, 9.188, 20.134], [5.423, 7.288, 20.518], [4.011, 2.127, 22.383], [9.262, 9.125, 22.382], [9.26, 5.627, 22.381], [6.884, 5.542, 20.056], [7.897, 7.555, 20.075], [5.546, 7.579, 13.635], [5.306, 2.116, 18.524], [8.939, 3.877, 24.199], [6.538, 2.118, 22.189], [4.332, 7.188, 18.729], [1.288, 2.117, 22.187], [1.647, 5.132, 16.66], [10.461, 4.034, 16.768], [7.791, 2.124, 23.773], [6.645, 9.185, 20.144], [4.114, 0.467, 18.867], [1.568, 5.716, 20.049], [1.363, 2.072, 20.062], [9.425, 7.344, 18.755], [5.125, 3.877, 22.675], [6.797, 2.154, 19.968], [3.688, 7.375, 24.197], [6.539, 9.124, 22.189], [2.66, 3.949, 20.251], [10.377, 0.377, 22.67], [7.791, 5.626, 23.773], [4.011, 9.126, 22.382], [1.248, 3.878, 24.141], [5.126, 7.378, 22.672], [6.498, 0.377, 24.145], [1.247, 0.376, 24.143], [10.586, 1.992, 18.498], [9.417, 3.812, 18.549], [7.966, 3.796, 20.254], [10.376, 7.376, 22.67], [9.473, 10.032, 13.317], [10.128, 3.604, 14.347], [2.66, 7.619, 19.914], [6.637, 7.984, 16.647], [5.313, 10.604, 14.949], [2.209, 8.669, 16.505], [6.983, 1.523, 16.371], [3.242, 3.886, 16.768], [1.843, 6.874, 15.611], [5.187, 9.177, 18.728], [1.611, 4.416, 14.624], [6.583, 4.869, 12.945], [2.283, 3.284, 11.658], [1.944, 1.794, 16.514], [9.363, 10.692, 18.111], [4.603, 7.426, 16.783], [2.911, 5.664, 18.414], [1.752, 1.553, 14.424], [3.731, 7.062, 14.486], [5.461, 2.872, 14.257], [3.589, 3.709, 14.335], [6.241, 8.471, 14.421], [0.699, 6.919, 11.873], [8.334, 5.603, 18.5]]}, "run_times": ["melt and quench of 2 cells with the learned potential PET-MAD, 64 runs (168 atoms): 2,185 to 7,542 s each on 4 vCPUs (AMD EPYC, Intel Xeon).", "r²SCAN relaxation, 117 runs (168 atoms): 182 to 1,627 s each on 16 vCPUs (AMD EPYC, Intel Xeon).", "HSE06 single point, 3 runs (168 atoms): 560 to 1,955 s each on 16 vCPUs (AMD EPYC, Intel Xeon)."]}